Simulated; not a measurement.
{"formula": "CaZnGe2O6", "space_group": "C2/c", "property": "band gap", "method": {"name": "HSE06, without phonons or spin–orbit coupling, but for the values that name the coupling", "program": "dft"}, "notes": ["HSE06's band edges were sought on its k-mesh, at points where the ground state's bands lie at or near their edges, and where its own levels pointed to a narrower gap. So a place that symmetry doesn't fix is usually taken from those bands, and is only rough.", "Coordinates of k are in the reciprocal axes of the conventional cell."], "structure": {"cell": {"a": 10.172, "b": 8.956, "c": 5.434, "beta": 105.24}, "sites": [["Ca", "4e", 0, 0.1957, 0.25], ["Zn", "4e", 0, 0.5915, 0.25], ["Ge", "8f", 0.2157, 0.0985, 0.7734], ["O", "8f", 0.1085, 0.4076, 0.1342], ["O", "8f", 0.1371, 0.2629, 0.6562], ["O", "8f", 0.1413, 0.0297, 0.0158]], "relaxed_in": "r²SCAN", "starting_structure": "a measured one from the Crystallography Open Database"}, "values": {"band_gap_eV": 4.5, "gap_type": "indirect", "valence_top_at": "near k = (0, 0.77, 0)", "conduction_bottom_at": "Γ", "least_direct_gap_eV": 4.65, "least_direct_gap_at": "Γ", "band_gap_with_spin_orbit_eV": 4.5}, "ground_state": {"method": "r²SCAN", "program": "dft", "energy_above_hull_meV_per_atom": 10, "band_gap_eV": 3.29, "magnetic_order": "none"}, "notes_on_the_results": {"notes": ["Spin–orbit coupling doesn't change the gap in r²SCAN on this structure, and so is taken not to change HSE06's."], "on_the_method": {"known_error": "In our tests on crystals other than halides to which it gave 4 to 6 eV, HSE06 missed 14 measured band gaps by 0.4 eV on average, nearly always too narrow, and 28 edges of absorption by as much, either way."}}, "run_times": {"this_property": ["HSE06 single point with band energies (20 atoms, 30 k-points, bands at 1 k-point): 65 s on 16 vCPUs (Intel Xeon).", "r²SCAN+SOC single point with band energies (20 atoms, 45 k-points, with a search for the band edges): 4.0 min on 16 vCPUs (AMD EPYC).", "Together these used 81 vCPU-minutes.", "Of these, the runs added for a study of the band edges with spin–orbit coupling used 64 vCPU-minutes."]}}